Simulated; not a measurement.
{"formula": "AlTiN2", "space_group": "P4/mmm", "property": "optical response and colour of a metal", "method": {"name": "r²SCAN", "program": "dft", "known_error": "In our tests on 21 metals, its reflectance near 633 nm missed the measured one by 4 percentage points in the median, but by 19 to 28 in copper, TiN and AuAl₂, and in an earlier test by 38 in VN."}, "notes": ["The spectrum is that of independent particles, without local fields or spin–orbit coupling. The free electrons' damping isn't calculated, but taken as 0.1 eV. The transitions between bands are smeared by 0.1 eV, and their lifetimes, which would smooth peaks and dips, are left out.", "A reflectance is a flat surface's at normal incidence, and the colour is that of its mirror reflection in daylight. They and ε are means over polarisations. The film is free-standing and has that mean ε, and the sunlight is AM1.5G. The sphere is far smaller than the wavelength, and a value for a range is a mean over photon energy. The dip is the lowest clear local minimum from 390 to 750 nm, and its place is only rough.", "The lowest plasmon is taken as the first energy at which ε₁ rises through zero with an ε₂ under 2, or under 5 if that zero is sharp. The strongest peak of energy loss can lie far higher."], "caution": "The crystal's structure or ground state is in some doubt; see the notes after the results.", "structure": {"cell": {"a": 2.927, "c": 4.204}, "sites": [["Al", "1a", 0, 0, 0], ["Ti", "1d", 0.5, 0.5, 0.5], ["N", "1b", 0, 0, 0.5], ["N", "1c", 0.5, 0.5, 0]], "relaxed_in": "r²SCAN", "starting_structure": "an ordered model of a disordered alloy, made by putting other elements into a structure from the Materials Project or the Crystallography Open Database and relaxing it with the learned potential PET-OMat"}, "values": {"unscreened_plasma_energy_of_free_electrons_eV": 6.01, "least_unscreened_plasma_energy_over_polarisations_eV": 5.5, "polarisation_of_plasmon_and_onset": "across c", "lowest_plasmon_eV": 2.25, "interband_onset_eV": null, "width_of_clear_window_above_plasmon_eV": 0.18, "reflectance_percent": {"450 nm": 13, "550 nm": 12, "633 nm": 68, "650 nm": 76}, "permittivity_at_633_nm": {"ε1": -2.2, "ε2": 0.71}, "dip_in_reflectance": {"wavelength_nm": 520, "reflectance_percent": 5}, "interband_ε2": {"0.5 eV": 4.3, "0.75 eV": 2.5, "1 eV": 0.89, "1.25 eV": 0.52, "1.5 eV": 0.41, "2 eV": 0.24, "3 eV": 1.8, "5 eV": 6.0}, "plasmonic_quality_−ε1/ε2_at_633_nm": 3.2, "colour_CIELAB": {"L*": 56, "a*": 48, "b*": 26, "C*": 55}, "sunlight_absorbed_by_an_opaque_piece_percent": 36, "daylight_through_a_10_nm_film_percent": 91, "width_of_hyperbolic_range_eV": 0.1, "absorption_of_a_small_sphere_in_water_um2_per_um3": {"400 to 700 nm": 29, "700 to 1350 nm": 16}, "mean_interband_ε2_from_800_to_2500_nm": 1.6}, "ground_state": {"method": "r²SCAN", "program": "dft", "energy_above_hull_meV_per_atom": 267, "magnetic_order": "none"}, "notes_on_the_results": {"notes": ["The free electrons' plasma energy is 6.01 eV (6.3 across c and 5.5 along c). The plasmon is given for light polarised across c, where the crystal conducts best. With the transitions between bands, the lowest plasmon lies at 2.25 eV, where that polarisation's ε₁ rises through zero and ε₂, with the free electrons' part, is 0.90. By axis, the lowest plasmons are: 2.25 eV across c and 2.01 eV along c.", "Up to 8 eV, the mean ε₂ of the transitions between bands has local peaks of 3.6 at 3.3 eV and 8.7 at 5.8 eV. For light polarised across c, the ε₂ of the transitions between bands is already over 1 at 0.3 eV, the lowest energy that is looked at, so no onset is given. But it falls under 1 higher up. Counting only energies below 5 eV, it stays there longest from 1.03 eV, and that stretch ends at 2.44 eV. It stays under 1 from the plasmon up to 2.44 eV, which is a clear window of 0.18 eV.", "At 633 nm, by axis, ε is −3.1 + 0.81i across c and −0.43 + 0.49i along c. Depending on the polarisation, it reflects 81% across c and 43% along c, a contrast of 38 points.", "Between 0.5 and 5 eV, a small sphere of it in water absorbs with its most prominent peak at 1.93 eV, where its cross-section for each volume is 172 μm² per μm³ and ε is −3.5 + 0.82i for the polarisation that absorbs most. The sphere's plasmon needs ε₁ near −3.5 and a small ε₂.", "From 2.06 eV to 2.16 eV the crystal is hyperbolic: ε₁ is negative for one polarisation and positive for another, and in both larger in size than ε₂. The loss matters least at 2.10 eV, where ε is −1.5 + 0.80i across c and 0.77 + 0.43i along c. Its lower end is set by the positive ε₁, and just beyond it ε is 0.37 + 0.45i along c. Its upper end is set by the negative ε₁, and just beyond it ε is −0.79 + 0.83i across c.", "The remaining notes are on the crystal's structure and ground state.", "Another structure of this formula, one from the Materials Project in space group R-3m, lies 50 meV per atom below the crystal."]}, "run_times": {"this_property": ["r²SCAN single point with independent-particle optics (4 atoms, 1,620 k-points, 19 empty bands): 5.5 min on 4 vCPUs (AMD EPYC)."]}}